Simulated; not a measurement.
{"formula": "LiSiBO4", "space_group": "I-4", "property": "band gap", "method": {"name": "HSE06, without phonons or spin–orbit coupling, but for the values that name the coupling", "program": "dft"}, "notes": ["Coordinates of k are in the reciprocal axes of the conventional cell."], "structure": {"cell": {"a": 4.391, "c": 6.829}, "sites": [["Li", "2a", 0, 0, 0], ["Si", "2b", 0, 0, 0.5], ["B", "2c", 0, 0.5, 0.25], ["O", "8g", 0.1552, 0.2719, 0.3719]], "relaxed_in": "r²SCAN", "starting_structure": "a calculated one from the Materials Project"}, "values": {"band_gap_eV": 8.59, "gap_type": "indirect", "valence_top_at": "zone-boundary point k = (0.5, 0, 0.5)", "conduction_bottom_at": "Γ", "least_direct_gap_eV": 9.09, "least_direct_gap_at": "Γ", "band_gap_with_spin_orbit_eV": 8.59}, "ground_state": {"method": "r²SCAN", "program": "dft", "energy_above_hull_meV_per_atom": 0, "band_gap_eV": 7.4, "magnetic_order": "none"}, "notes_on_the_results": {"notes": ["Spin–orbit coupling doesn't change the gap in r²SCAN on this structure, and so is taken not to change HSE06's."], "on_the_method": {"known_error": "In our tests on 19 crystals other than halides to which it gave over 6 eV, HSE06 missed the measured gap, mostly an edge of absorption, by 0.65 eV on average, and was usually too narrow."}}, "run_times": {"this_property": ["HSE06 single point with band energies (7 atoms, 75 k-points, bands at 5 k-points): 6 s on 16 vCPUs (AMD EPYC).", "r²SCAN+SOC single point with band energies (7 atoms, 128 k-points, with a search for the band edges over many further k-points): 7 s on 16 vCPUs (AMD EPYC).", "Together these used 3.5 vCPU-minutes.", "Of these, the runs added for a study of the band edges with spin–orbit coupling (methods run: r²SCAN+SOC) used 1.9 vCPU-minutes.", "A calculation may also rest on runs that weren't added for it."]}}